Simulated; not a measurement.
{"formula": "SrCa2SnBr8", "space_group": "P2/m", "property": "relaxed structure and formation energy", "method": {"name": "r²SCAN+rVV10", "program": "dft"}, "notes": ["A learned potential took the relaxation's first steps, and DFT finished it. No distortion of lower symmetry was looked for, except any that an order of spins or orbitals brings, so the crystal may be unstable against one.", "The values with spin–orbit coupling rest on a further run, with no atom moved. All the others leave it out.", "The hull is built from a list of measured and predicted phases of these elements, in the same method. Most of those were relaxed by a learned potential and then loosely by DFT, which in a few left the potential's cell as it was.", "A label such as Br1 counts that element's sites, in the structure's order.", "Our list of phases has no other structure of this formula, so none was compared.", "The gap of a halide in r²SCAN+rVV10 is typically 25 to 35% too narrow, by our tests.", "With spin–orbit coupling a gap in r²SCAN+rVV10 is usually too narrow, so it needn't be nearer the real one than the gap without."], "values": {"formation_energy_eV_per_atom": -1.928, "energy_above_hull_meV_per_atom": 35, "cohesive_energy_eV_per_atom": 3.74, "band_gap_eV": 3.48, "gap_is_direct": true, "least_direct_gap_eV": 3.48, "density_g_per_cm3": 3.78, "volume_Å3_per_atom": 33.92, "magnetic_order": "none", "formation_energy_with_spin_orbit_eV_per_atom": -1.922, "band_gap_with_spin_orbit_eV": 3.35, "least_direct_gap_with_spin_orbit_eV": 3.38, "dimensions_of_bonding": 3, "is_polar": false, "nearest_neighbours_Å": {"Ca–Br": 2.89, "Sn–Br": 2.96, "Sr–Br": 3.02}, "neighbours": {"Sr": "6 Br (4 at 3.02 and 2 at 3.03 Å) [SrBr₆ octahedron, angles 84 to 96°]", "Ca": "6 Br (2 at 2.89 and 4 at 2.90 Å) [CaBr₆ octahedron, angles 80 to 98°]", "Sn": "6 Br (4 at 2.96 and 2 at 2.99 Å) [SnBr₆ octahedron, angles 86 to 94°]", "Br1": "2 Ca at 2.90 Å and 1 Sr at 3.03 Å", "Br2": "2 Ca at 2.90 Å and 1 Sn at 2.99 Å", "Br3": "1 Ca at 2.89 Å, 1 Sn at 2.96 Å and 1 Sr at 3.02 Å"}, "lowest_mixture_of_other_formulas": [{"formula": "CaBr2", "space_group": "R-3m", "share_of_atoms": 0.5, "formation_energy_eV_per_atom": -2.298, "structure_is_from": "Alexandria"}, {"formula": "SnBr2", "space_group": "Pnma", "share_of_atoms": 0.25, "formation_energy_eV_per_atom": -0.832, "structure_is_from": "the Materials Project"}, {"formula": "SrBr2", "space_group": "P4/n", "share_of_atoms": 0.25, "formation_energy_eV_per_atom": -2.424, "structure_is_from": "the Materials Project"}], "energy_above_that_mixture_meV_per_atom": 35}, "structure": {"cell": {"a": 6.623, "b": 8.79, "c": 6.993, "beta": 89.93}, "sites": [["Sr", "1a", 0, 0, 0], ["Ca", "2l", 0.5, 0.252, 0.5], ["Sn", "1b", 0, 0.5, 0], ["Br", "2m", 0.2617, 0, 0.3558], ["Br", "2n", 0.2573, 0.5, 0.3515], ["Br", "4o", 0.2564, 0.2545, 0.8427]], "relaxed_in": "r²SCAN+rVV10", "before_relaxation": {"source": "a calculated one from the Alexandria database", "space_group": "P2/m", "cell": {"a": 6.786, "b": 8.964, "c": 7.104, "beta": 90.01}, "sites": [["Sr", "1a", 0, 0, 0], ["Ca", "2l", 0.5, 0.2518, 0.5], ["Sn", "1b", 0, 0.5, 0], ["Br", "2m", 0.2749, 0, 0.3457], ["Br", "2n", 0.2712, 0.5, 0.3413], ["Br", "4o", 0.242, 0.2543, 0.8322]]}}, "notes_on_the_results": {"notes": ["Through its 6 Br, Sr shares edges with 2 Sn, and corners with 8 Ca. Through its 6 Br, Ca shares edges with 2 Ca, and corners with 4 Sr and 4 Sn. Through its 6 Br, Sn shares edges with 2 Sr, and corners with 8 Ca.", "The formation energy is relative to fcc Sr (ferromagnetic in r²SCAN+rVV10, unlike the real metal; the moments lower that metal by about 8 meV per Sr atom), fcc Ca, grey Sn and solid Br₂.", "The CaBr₂ in the mixture lies 7 meV per atom below a measured form, which is in space group Pnnm (COD 4031227).", "No moments survive from a start with parallel spins.", "The band gap is direct, at the zone-boundary point k = (0.5, 0.5, 0). Here k is in the reciprocal axes of the conventional cell."], "on_the_method": {"known_error": "On compounds with a large volume per atom in our tests, it missed measured formation enthalpies by 0.06 eV per atom and volumes by 1.7% on average. Its competing phases and elements may have used any of our builds. Put on one zero, their energies agreed within 0.13 meV per atom in nine of ten, but about one magnetic run in fifty ended in another state."}}, "run_times": {"relaxation_and_ground_state": ["The learned potential PET-MAD, first guess at the structure, which DFT may not use (12 atoms): 12 s on 4 vCPUs (Intel Xeon).", "r²SCAN+rVV10 single point, 2 runs (12 atoms): 7 s (16 k-points) and 27 s (24 k-points, spin-polarised) on 4 vCPUs (Intel Xeon).", "r²SCAN+rVV10 single point (12 atoms, 96 k-points): 12 s on 16 vCPUs (Intel Xeon).", "r²SCAN+rVV10 relaxation (12 atoms, 24 k-points, 5 steps): 5 s on 16 vCPUs (AMD EPYC).", "r²SCAN+rVV10 single point with band energies (12 atoms, 24 k-points, bands at 69 k-points): 13 s on 16 vCPUs (Intel Xeon).", "r²SCAN+rVV10 single point with band energies (12 atoms, 24 k-points, bands at 22 k-points): 12 s on 4 vCPUs (Intel Xeon).", "r²SCAN+rVV10+SOC single point with band energies, 2 runs (12 atoms, 16 k-points): 7 s (bands at 11 k-points) and 8 s (with a search for the band edges over many further k-points) on 16 vCPUs (AMD EPYC).", "Together these used 16 vCPU-minutes."]}}